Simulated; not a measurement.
{"formula": "Au3InSn", "space_group": "P2_1/m", "property": "optical response and colour of a metal", "method": {"name": "r²SCAN", "program": "dft", "known_error": "In our tests on 21 metals, its reflectance near 633 nm missed the measured one by 4 percentage points in the median, but by 19 to 28 in copper, TiN and AuAl₂, and in an earlier test by 38 in VN."}, "notes": ["The spectrum is that of independent particles, without local fields or spin–orbit coupling. The free electrons' damping isn't calculated, but taken as 0.1 eV. The transitions between bands are smeared by 0.1 eV, and their lifetimes, which would smooth peaks and dips, are left out.", "A reflectance is a flat surface's at normal incidence, and the colour is that of its mirror reflection in daylight. They and ε are means over polarisations. The film is free-standing and has that mean ε, and the sunlight is AM1.5G. The sphere is far smaller than the wavelength, and a value for a range is a mean over photon energy.", "r²SCAN puts the filled d bands of Au too high, so any transitions from them begin too low, in a true metal by some tenths of an eV.", "The lowest plasmon is taken as the first energy at which ε₁ rises through zero with an ε₂ under 2, or under 5 if that zero is sharp. The strongest peak of energy loss can lie far higher. Over 8 eV ε₁ often grazes zero, so the plasmon can be many eV wide, and another zero could have counted. Its energy hasn't been tested against measurement."], "values": {"unscreened_plasma_energy_of_free_electrons_eV": 6.17, "least_unscreened_plasma_energy_over_polarisations_eV": 6.04, "polarisation_of_plasmon_and_onset": "none, as they are those of the mean ε", "lowest_plasmon_eV": 11.17, "interband_onset_eV": null, "reflectance_percent": {"450 nm": 68, "550 nm": 73, "633 nm": 74, "650 nm": 74}, "permittivity_at_633_nm": {"ε1": -18, "ε2": 19}, "interband_ε2": {"0.5 eV": 118, "0.75 eV": 81, "1 eV": 52, "1.25 eV": 37, "1.5 eV": 28, "2 eV": 18, "3 eV": 8.6, "5 eV": 4.6}, "plasmonic_quality_−ε1/ε2_at_633_nm": 0.96, "colour_CIELAB": {"L*": 88, "a*": 0, "b*": 4, "C*": 4}, "sunlight_absorbed_by_an_opaque_piece_percent": 24, "daylight_through_a_10_nm_film_percent": 22, "width_of_hyperbolic_range_eV": 0.0, "absorption_of_a_small_sphere_in_water_um2_per_um3": {"400 to 700 nm": 15, "700 to 1350 nm": 2.6}, "mean_interband_ε2_from_800_to_2500_nm": 59}, "structure": {"cell": {"a": 5.488, "b": 7.106, "c": 5.687, "beta": 105.86}, "sites": [["Au", "2e", 0.0222, 0.25, 0.2917], ["Au", "4f", 0.3066, 0.5508, 0.122], ["In", "2e", 0.5706, 0.25, 0.4144], ["Sn", "2e", 0.1648, 0.25, 0.7909]], "relaxed_in": "r²SCAN", "starting_structure": "a calculated one from the Alexandria database"}, "ground_state": {"method": "r²SCAN", "program": "dft", "energy_above_hull_meV_per_atom": 65, "magnetic_order": "none"}, "notes_on_the_results": {"notes": ["The free electrons' plasma energy is 6.17 eV (6.3 at 5° from a, 6.2 nearly perpendicular to the ab plane and 6.0 along b). With the transitions between bands, the lowest plasmon lies at 11.17 eV, where the mean ε₁ rises through zero and ε₂, with the free electrons' part, is 1.5.", "The mean ε₂ of the transitions between bands is already over 1 at 0.3 eV, the lowest energy that is looked at, so no onset is given. A clear window, in which it stays under 1 just above the plasmon, is looked for only where the plasmon lies under 5 eV.", "At 633 nm, depending on the polarisation, the reflectance runs from 72 to 78%, a contrast of 6 points.", "The absorption of a small sphere of it in water has no strong, clear peak between 0.5 and 5 eV, but rises to 112 μm² per μm³ by 5 eV. The sphere's plasmon needs ε₁ near −3.5 and a small ε₂.", "The remaining notes are on the crystal's structure and ground state.", "Another structure of this formula, one from Alexandria in space group Pmmn, lies 37 meV per atom below the crystal."]}, "run_times": {"this_property": ["r²SCAN single point with independent-particle optics (10 atoms, 294 k-points, 147-point k-mesh for the optics, 147 bands, k·p interpolation between the k-points): 71 s on 16 vCPUs (Intel Xeon)."]}}